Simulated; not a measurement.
{"series": "Ions by the loss of Cl from MCl5(NMe3), in the gas", "what_changes": "the central atom, M", "about": "These values are gathered from the members' own records, and the series may have further members that aren't given here. A pair of members is compared in the methods that have both. The methods disagree on it if two put it in opposite orders, each by more than any stated margin, and it's otherwise too close to tell if one is within that margin. Signs are counted likewise. A percentage is null where the mean size is within the margin. Agreement between methods doesn't show that they're right.", "quantities": [{"quantity": "the threshold at 0 K of dissociative attachment, with the electron on what is lost, in eV", "methods_and_checks": ["A threshold is the least energy that an electron has to bring for the parts at rest, with no barrier or resonance calculated, and a negative one means that the step gives out energy. Single points in PySCF, in a triple-zeta basis with diffuse functions (quadruple zeta for CCSD(T)), on ωB97X-D3(BJ) structures, with a shared spin–orbit shift and, unless the value is vertical, zero-point energy. A member may never have been made. Each ion has the lowest form that any start reached. Other isomers weren't searched for, and may lie lower. Thresholds of attachment aren't checked against measurements."], "members": [{"member": "e⁻ + NbCl5(NMe3) → NbCl4(NMe3) + Cl⁻", "ωB97M-V": -1.02, "PBE0-D3(BJ)": -0.8, "r²SCAN-D4": -0.59, "B2GP-PLYP-D3(BJ)": -0.64}, {"member": "e⁻ + TaCl5(NMe3) → TaCl4(NMe3) + Cl⁻", "ωB97M-V": -0.22, "PBE0-D3(BJ)": -0.03, "r²SCAN-D4": 0.11, "B2GP-PLYP-D3(BJ)": 0.1}, {"member": "e⁻ + MoCl5(NMe3) → MoCl4(NMe3) + Cl⁻", "ωB97M-V": -2.21, "PBE0-D3(BJ)": -1.94, "r²SCAN-D4": -1.71, "B2GP-PLYP-D3(BJ)": -1.76}, {"member": "e⁻ + WCl5(NMe3) → WCl4(NMe3) + Cl⁻", "ωB97M-V": -1.22, "PBE0-D3(BJ)": -0.99, "r²SCAN-D4": -0.84, "B2GP-PLYP-D3(BJ)": -0.87}], "agreement": {"margin": 0.05, "all methods": {"on_each_member's_sign": {"agree": 3, "disagree": 1}, "on_each_pair's_order": {"agree": 6, "disagree": 0}}, "PBE0-D3(BJ) against ωB97M-V": {"on_each_member's_sign": {"agree": 3, "disagree": 0, "too_close_to_tell": 1}, "on_each_pair's_order": {"agree": 6, "disagree": 0}, "mean_difference": 0.227, "mean_absolute_difference_as_percent_of_the_mean_size": 19.5, "mean_absolute_difference_in_changes_between_members_as_percent_of_their_mean_size": 4.1}, "r²SCAN-D4 against ωB97M-V": {"on_each_member's_sign": {"agree": 3, "disagree": 1}, "on_each_pair's_order": {"agree": 6, "disagree": 0}, "mean_difference": 0.41, "mean_absolute_difference_as_percent_of_the_mean_size": 35.1, "mean_absolute_difference_in_changes_between_members_as_percent_of_their_mean_size": 9.1}, "B2GP-PLYP-D3(BJ) against ωB97M-V": {"on_each_member's_sign": {"agree": 3, "disagree": 1}, "on_each_pair's_order": {"agree": 6, "disagree": 0}, "mean_difference": 0.375, "mean_absolute_difference_as_percent_of_the_mean_size": 32.1, "mean_absolute_difference_in_changes_between_members_as_percent_of_their_mean_size": 6.8}}}, {"quantity": "the threshold at 0 K of dissociative ionisation, in eV", "methods_and_checks": ["A threshold is the least energy that an electron has to bring for the parts at rest, with no barrier or resonance calculated, and a negative one means that the step gives out energy. Single points in PySCF, in a triple-zeta basis with diffuse functions (quadruple zeta for CCSD(T)), on ωB97X-D3(BJ) structures, with a shared spin–orbit shift and, unless the value is vertical, zero-point energy. A member may never have been made. Each ion has the lowest form that any start reached. Other isomers weren't searched for, and may lie lower. The check that follows covers only the members that are marked as within it. On 16 measured thresholds of dissociative ionisation (of halomethanes, three hydrides and three carbonyls), ωB97M-V is off by a mean of 0.25 eV (2.1%), which passes the limit of 3% that was set beforehand, as do its trends."], "members": [{"member": "e⁻ + NbCl5(NMe3) → NbCl4(NMe3)⁺ + Cl + 2 e⁻", "ωB97M-V": 9.91, "PBE0-D3(BJ)": 9.86, "r²SCAN-D4": 9.93, "B2GP-PLYP-D3(BJ)": 9.86}, {"member": "e⁻ + TaCl5(NMe3) → TaCl4(NMe3)⁺ + Cl + 2 e⁻", "ωB97M-V": 10.05, "PBE0-D3(BJ)": 9.98, "r²SCAN-D4": 10.03, "B2GP-PLYP-D3(BJ)": 10.0}, {"member": "e⁻ + MoCl5(NMe3) → MoCl4(NMe3)⁺ + Cl + 2 e⁻", "ωB97M-V": 9.71, "PBE0-D3(BJ)": 9.69, "r²SCAN-D4": 9.76, "B2GP-PLYP-D3(BJ)": 9.68}, {"member": "e⁻ + WCl5(NMe3) → WCl4(NMe3)⁺ + Cl + 2 e⁻", "ωB97M-V": 9.94, "PBE0-D3(BJ)": 9.88, "r²SCAN-D4": 9.93, "B2GP-PLYP-D3(BJ)": 9.89}], "agreement": {"margin": 0.05, "all methods": {"on_each_member's_sign": {"agree": 4, "disagree": 0}, "on_each_pair's_order": {"agree": 5, "disagree": 0, "too_close_to_tell": 1}}, "PBE0-D3(BJ) against ωB97M-V": {"on_each_member's_sign": {"agree": 4, "disagree": 0}, "on_each_pair's_order": {"agree": 5, "disagree": 0, "too_close_to_tell": 1}, "mean_difference": -0.05, "mean_absolute_difference_as_percent_of_the_mean_size": 0.5, "mean_absolute_difference_in_changes_between_members_as_percent_of_their_mean_size": 15.2}, "r²SCAN-D4 against ωB97M-V": {"on_each_member's_sign": {"agree": 4, "disagree": 0}, "on_each_pair's_order": {"agree": 5, "disagree": 0, "too_close_to_tell": 1}, "mean_difference": 0.01, "mean_absolute_difference_as_percent_of_the_mean_size": 0.3, "mean_absolute_difference_in_changes_between_members_as_percent_of_their_mean_size": 22.9}, "B2GP-PLYP-D3(BJ) against ωB97M-V": {"on_each_member's_sign": {"agree": 4, "disagree": 0}, "on_each_pair's_order": {"agree": 5, "disagree": 0, "too_close_to_tell": 1}, "mean_difference": -0.045, "mean_absolute_difference_as_percent_of_the_mean_size": 0.5, "mean_absolute_difference_in_changes_between_members_as_percent_of_their_mean_size": 5.7}}}, {"quantity": "the threshold at 0 K of dissociative attachment, with the electron on what remains, in eV", "methods_and_checks": ["A threshold is the least energy that an electron has to bring for the parts at rest, with no barrier or resonance calculated, and a negative one means that the step gives out energy. Single points in PySCF, in a triple-zeta basis with diffuse functions (quadruple zeta for CCSD(T)), on ωB97X-D3(BJ) structures, with a shared spin–orbit shift and, unless the value is vertical, zero-point energy. A member may never have been made. Each ion has the lowest form that any start reached. Other isomers weren't searched for, and may lie lower. Thresholds of attachment aren't checked against measurements."], "members": [{"member": "e⁻ + NbCl5(NMe3) → NbCl4(NMe3)⁻ + Cl", "note": "ωB97M-V lies 0.32 eV outside the other functionals' range for this value, so the main value is unsure. In smaller compounds of transition metals where it did so, CCSD(T) usually lay towards the others.", "ωB97M-V": 0.18, "PBE0-D3(BJ)": 0.51, "r²SCAN-D4": 0.87, "B2GP-PLYP-D3(BJ)": 0.73}, {"member": "e⁻ + TaCl5(NMe3) → TaCl4(NMe3)⁻ + Cl", "ωB97M-V": 1.76, "PBE0-D3(BJ)": 2.02, "r²SCAN-D4": 2.26, "B2GP-PLYP-D3(BJ)": 2.2}, {"member": "e⁻ + MoCl5(NMe3) → MoCl4(NMe3)⁻ + Cl", "note": "ωB97M-V lies 0.46 eV outside the other functionals' range for this value, so the main value is unsure. In smaller compounds of transition metals where it did so, CCSD(T) usually lay towards the others.", "ωB97M-V": -1.32, "PBE0-D3(BJ)": -0.86, "r²SCAN-D4": -0.43, "B2GP-PLYP-D3(BJ)": -0.65}, {"member": "e⁻ + WCl5(NMe3) → WCl4(NMe3)⁻ + Cl", "note": "ωB97M-V lies 0.34 eV outside the other functionals' range for this value, so the main value is unsure. In smaller compounds of transition metals where it did so, CCSD(T) usually lay towards the others.", "ωB97M-V": 0.35, "PBE0-D3(BJ)": 0.69, "r²SCAN-D4": 0.99, "B2GP-PLYP-D3(BJ)": 0.84}], "agreement": {"margin": 0.05, "all methods": {"on_each_member's_sign": {"agree": 4, "disagree": 0}, "on_each_pair's_order": {"agree": 6, "disagree": 0}}, "PBE0-D3(BJ) against ωB97M-V": {"on_each_member's_sign": {"agree": 4, "disagree": 0}, "on_each_pair's_order": {"agree": 6, "disagree": 0}, "mean_difference": 0.348, "mean_absolute_difference_as_percent_of_the_mean_size": 38.5, "mean_absolute_difference_in_changes_between_members_as_percent_of_their_mean_size": 6.5}, "r²SCAN-D4 against ωB97M-V": {"on_each_member's_sign": {"agree": 4, "disagree": 0}, "on_each_pair's_order": {"agree": 6, "disagree": 0}, "mean_difference": 0.68, "mean_absolute_difference_as_percent_of_the_mean_size": 75.3, "mean_absolute_difference_in_changes_between_members_as_percent_of_their_mean_size": 13.0}, "B2GP-PLYP-D3(BJ) against ωB97M-V": {"on_each_member's_sign": {"agree": 4, "disagree": 0}, "on_each_pair's_order": {"agree": 6, "disagree": 0}, "mean_difference": 0.538, "mean_absolute_difference_as_percent_of_the_mean_size": 59.6, "mean_absolute_difference_in_changes_between_members_as_percent_of_their_mean_size": 8.0}}}]}